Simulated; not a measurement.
{"formula": "Y12Cu6Sn", "space_group": "Im-3", "property": "Mössbauer parameters", "of": {"nucleus": "119Sn"}, "method": {"name": "r²SCAN", "program": "dft", "known_error": "In our tests its isomer shifts missed 27 measured ones by 0.12 mm/s on average, and its splittings were typically a quarter off, and too large for tin(II)."}, "notes": ["The parameters are for atoms at rest. Velocities are for the γ ray of 23.87 keV.", "The isomer shift is against CaSnO₃ or SnO₂, from the density at the nucleus by a straight line that is fitted to the measured shifts of 27 sites. How well it ranks similar crystals hasn't been tested.", "The values leave out spin–orbit coupling."], "structure": {"cell": {"a": 9.891}, "sites": [["Y", "24g", 0, 0.1882, 0.3015], ["Cu", "12e", 0.1221, 0, 0.5], ["Sn", "2a", 0, 0, 0]], "relaxed_in": "r²SCAN", "starting_structure": "a calculated one from the Alexandria database"}, "values": {"sites": {"Sn": {"isomer_shift_mm_per_s": 1.66, "quadrupole_splitting_mm_per_s": 0}}}, "ground_state": {"method": "r²SCAN", "program": "dft", "energy_above_hull_meV_per_atom": 13, "magnetic_order": "none"}, "notes_on_the_results": {"notes": ["By Löwdin's projections, Sn's valence shell holds 1.41 s and 3.50 p electrons. These counts move charge from anions to cations, so they compare only between sites with like neighbours, and to about 0.03 electron. In a few test crystals an s electron was worth about +3.6 mm/s of shift, and a p electron −0.4."]}, "run_times": {"this_property": ["r²SCAN single point with electric field gradients, 2 runs (19 atoms): 9 s (6×6×6 k-mesh) and 11 s (8×8×8 k-mesh) on 16 vCPUs (AMD EPYC).", "r²SCAN single point (19 atoms, 6×6×6 k-mesh): 20 s on 16 vCPUs (Intel Xeon).", "Together these used 11 vCPU-minutes."]}}